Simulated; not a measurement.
{"formula": "KBiGeTe3", "space_group": "P3m1", "property": "refractive index and optical absorption", "method": {"name": "r²SCAN+rVV10 by independent particles, moved to HSE06's gap, without excitons, local fields, phonons or spin–orbit coupling", "program": "dft", "known_error": "In our test on PbTe, whose gap spin–orbit coupling nearly closes, this method falsely made it a solar cell of 28% efficiency."}, "notes": ["The onsets share the error of HSE06's gap. In our tests on 56 compounds of Tl, Pb or Bi, HSE06 without spin–orbit coupling missed the measured gap by 0.5 eV on average, and was usually too wide.", "Coordinates of k are in the reciprocal axes of the conventional cell.", "The remaining notes are on the crystal's structure and ground state.", "The ground state's two gaps alone don't show whether spin–orbit coupling has inverted the bands.", "Without spin–orbit coupling, the gap in r²SCAN+rVV10 of a compound of Pb, Bi or Po can be far wider than the real one, as it is in PbTe and Bi₂Te₃.", "With spin–orbit coupling a gap in r²SCAN+rVV10 is usually too narrow, unless the bands are inverted, so it needn't be nearer the real one than the gap without."], "caution": "Some of these results are doubtful; see the notes after them.", "structure": {"cell": {"a": 4.393, "c": 11.84}, "sites": [["K", "1a", 0, 0, 0], ["Bi", "1b", "1/3", "2/3", 0.3575], ["Ge", "1c", "2/3", "1/3", 0.6764], ["Te", "1a", 0, 0, 0.5131], ["Te", "1b", "1/3", "2/3", 0.7967], ["Te", "1c", "2/3", "1/3", 0.2017]], "relaxed_in": "r²SCAN+rVV10", "starting_structure": "a calculated one, made by putting other elements into a structure from the Materials Project or the Crystallography Open Database and relaxing it with the learned potential PET-OMat"}, "values": {"refractive_index_at_long_wavelengths": 4.02, "electronic_permittivity": 16.2, "refractive_index_at_589_nm": 6.2, "refractive_index_at_589_nm_by_polarisation": {"across c": 6.79, "along c": 4.9}, "birefringence_at_long_wavelengths": 0.474, "birefringence_at_589_nm": 1.886, "abbe_number": null, "onset_of_direct_absorption_at_1_per_μm_eV": 1.66, "onset_above_band_gap_eV": 0.24, "onset_of_direct_absorption_at_10_per_μm_eV": 1.76, "direct_absorption_at_589_nm_per_μm": 33, "efficiency_of_an_ideal_solar_cell_0.5_μm_thick_by_direct_absorption_percent": 24.2}, "ground_state": {"method": "r²SCAN+rVV10", "program": "dft", "energy_above_hull_meV_per_atom": 35, "magnetic_order": "none"}, "notes_on_the_results": {"notes": ["Spin–orbit coupling takes much of HSE06's gap, so this spectrum, which lacks it, may be far from the real one.", "Every transition is moved up by 0.26 eV, which makes the least direct gap 1.65 eV, as in HSE06. The band gap in HSE06 is 1.41 eV, and without phonons nothing is absorbed between the two.", "The transition across r²SCAN+rVV10's least direct gap, at a point near k = (0.11, 0, 0.4), is allowed: its Kane energy 2|p|²/m is 2.05 eV, as a mean over polarisations (2.5 across c and 1.2 along c).", "The polarisations' onsets lie close together: their spread, from where one reaches 1 per μm to where all do, is 0.02 eV.", "Up to 9 eV, the mean ε₂, smoothed by 0.1 eV, has peaks of 36 at 2.6 eV and 3.9 at 6.7 eV.", "Light of 589 nm lies above the direct gap, so the index there is the real part of a complex one, which we haven't tested and which can change fast with the wavelength. The mean index rises by 0.1737 from 656 to 486 nm, for an Abbe number of 30.1, which doesn't count, since the crystal absorbs at or near those wavelengths.", "Sunlight (AM1.5G) offers 32.3 mA/cm² above the band gap of 1.41 eV, of which a film 500 nm thick on a mirror, with no reflection at its front, absorbs 23.7 by direct transitions. With only the radiative loss of a perfect absorber with that gap, a film's efficiency would be 24.2%.", "Spin–orbit coupling, which is left out, narrows the least direct gap by 0.80 eV, and may move the onsets by as much. A solar cell's efficiency could be far from this one."]}, "run_times": {"this_property": ["HSE06 single point with band energies (6 atoms, 72 k-points, bands at 2 k-points): 23 s on 16 vCPUs (AMD EPYC).", "r²SCAN+rVV10 single point with independent-particle optics (6 atoms, 144 k-points, 78 bands, k·p interpolation between the k-points): 49 s on 4 vCPUs (Intel Xeon).", "r²SCAN+rVV10 single point with independent-particle optics (6 atoms, 144 k-points, 1 k-point for the optics, 11 empty bands): 36 s on 4 vCPUs (Intel Xeon).", "Together these used 12 vCPU-minutes."]}}